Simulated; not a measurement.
{"material": "amorphous Ta₀.₈Sc₀.₂O₂.₃ on 4H-SiC", "family": "amorphous insulators on GaN and silicon carbide", "design": {"channel": "4H-SiC", "host": "Ta", "guest": "Sc", "share": 0.2, "nitrogen": 0}, "what": "band alignment of amorphous Ta₀.₈Sc₀.₂O₂.₃ on 4H-SiC(0001)", "method": "The line-up is the mean of 10 stacks in r²SCAN, and the insulator's edges are the median of 6 vibrating cells in dielectric-dependent PBE0. All were quenched with the learned potential PET-MAD. The channel's edges are HSE06's, with spin–orbit coupling. The code is our DFT code, but for the channel's lattice and spin–orbit shift and the permittivity, which are VASP's. The interfaces are abrupt, with no interlayer. A stack has a gap if r²SCAN gives it over 0.3 eV at its one k-point. The others are averaged in, and the barriers are unsound if they are the majority. The optical permittivity is from r²SCAN in VASP.", "check_against_measurements": {"summary": "Barriers for holes were compared with 18 photoemission values from three groups, mostly of simple oxides on GaN. A change of insulator within one group's values was 0.63 eV off, against 1.03 eV for predicting no change, but among the metal oxides alone it was hardly better than predicting no change. Barriers for electrons failed the same check (1.6 eV off, no better than no change), and oxynitrides, the interface's own dipole and the other properties are unchecked.", "properties": {"barrier for holes": {"bar": "missed, with an error in a change of 0.63 eV, where 0.5 was allowed and predicting no change gives 1.03", "least_change_taken_as_resolved": "0.65 eV"}}, "failed": {"barrier for electrons": "an error in a change of 1.63 eV, against a bar of 0.50 and 1.60 for predicting no change"}}, "known_limit": "Against 12 measured cases on GaN and SiC, ten of this method's conduction edges were within about 0.8 eV, as often high as low. MgO's was about 3 eV too low, and that of an oxide of Al and Ti 1.5 eV too high. So a change in the barrier for electrons between insulators was no better than predicting none.", "caveats": ["By our own rule, a cell is partly crystallised if its cations' strongest Bragg peak is over half a perfect crystal's. Glassy ones have 0.15 to 0.4 of it, and some lie between.", "The hybrid's gaps of these glasses can miss those of real films by about 2 eV either way. Silica's is 9.9 eV against a measured 8.9 (Afanas'ev and Stesmans, 2000), and MgO's barriers on GaN are 2.3 eV for holes and 0.1 for electrons, against a measured 1.2 and 2.8 (Supardan and colleagues, 2019)."], "percent_of_stacks_with_a_gap": 100.0, "channel_gap_ev": 3.137, "values": {"electron_barrier_ev": 0.412, "hole_barrier_ev": 2.168, "insulator_gap_ev": 5.717, "density_g_cm3": 6.47, "optical_permittivity": 3.894}, "standard_errors_of_sampling": {"electron_barrier_ev": 0.171, "hole_barrier_ev": 0.165, "insulator_gap_ev": 0.136, "density_g_cm3": 0.153, "optical_permittivity": 0.092}, "partly_crystallised_but_counted_with_the_rest": {"stacks": "0 of 10", "cells_of_the_glass": "0 of 6"}, "definitions": "The barrier for holes is the channel's valence edge less the insulator's, and that for electrons is the insulator's conduction edge less the channel's. By our own rule, the glass's valence edge passes over one filled level for every 20 anions, which in oxides usually puts it 0.2 to 0.7 eV under the highest, and with nitrogen can put it further. Its conduction edge passes over up to as many empty levels that are spread over fewer than ten atoms.", "run_times": ["r²SCAN and HSE06 on the channel's crystal in our DFT code (8 atoms): 8 s on 16 vCPUs (Intel Xeon).", "melt, quench and vibrations of the glass with PET-MAD, 6 runs (99 atoms): 1,970 to 3,091 s each on 4 vCPUs (AMD EPYC).", "r²SCAN relaxation of the glass in our DFT code, 6 runs (99 atoms): 125 to 1,124 s each on 16 vCPUs (AMD EPYC, Intel Xeon).", "levels of the glass in our DFT code, once with HSE06 and twice with dielectric-dependent PBE0, 6 runs (99 atoms): 198 to 1,037 s each on 16 vCPUs (AMD EPYC, Intel Xeon).", "melt and quench of the insulator on the channel with PET-MAD, 10 runs (279 atoms): 1,355 to 2,240 s each on 16 vCPUs (AMD EPYC).", "r²SCAN relaxation of the stack in our DFT code, 10 runs (375 atoms): 198 to 651 s each on 16 vCPUs (AMD EPYC, Intel Xeon)."]}